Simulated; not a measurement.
{"material": "amorphous Si₀.₇Ti₀.₃O₁.₂₂N₀.₅₂ on GaN", "family": "amorphous insulators on GaN and silicon carbide", "design": {"channel": "GaN", "host": "Si", "guest": "Ti", "share": 0.3, "nitrogen": 0.3}, "what": "one periodic stack of amorphous Si₀.₇Ti₀.₃O₁.₂₂N₀.₅₂ and GaN(0001), with two interfaces", "formula": "Ga120Ti14H18N146O62Si32", "method": "Quenched from the melt with the learned potential PET-MAD, and partly relaxed in r²SCAN with the channel's inner planes held. The barriers use this stack's line-up, HSE06 edges for the channel, and dielectric-dependent PBE0 edges for the vibrating glass. The channel is two mirrored halves, whose backs are capped with hydrogen and face each other across a gap.", "check_against_measurements": {"summary": "Barriers for holes were compared with 18 photoemission values from three groups, mostly of simple oxides on GaN. A change of insulator within one group's values was 0.63 eV off, against 1.03 eV for predicting no change, but among the metal oxides alone it was hardly better than predicting no change. Barriers for electrons failed the same check (1.6 eV off, no better than no change), and oxynitrides, the interface's own dipole and the other properties are unchecked.", "properties": {"barrier for holes": {"bar": "missed, with an error in a change of 0.63 eV, where 0.5 was allowed and predicting no change gives 1.03", "least_change_taken_as_resolved": "0.65 eV"}}, "failed": {"barrier for electrons": "an error in a change of 1.63 eV, against a bar of 0.50 and 1.60 for predicting no change"}}, "known_limit": "Against 12 measured cases on GaN and SiC, ten of this method's conduction edges were within about 0.8 eV, as often high as low. MgO's was about 3 eV too low, and that of an oxide of Al and Ti 1.5 eV too high. So a change in the barrier for electrons between insulators was no better than predicting none.", "caveats": ["By our own rule, a cell is partly crystallised if its cations' strongest Bragg peak is over half a perfect crystal's. Glassy ones have 0.15 to 0.4 of it, and some lie between.", "The hybrid's gaps of these glasses can miss those of real films by about 2 eV either way. Silica's is 9.9 eV against a measured 8.9 (Afanas'ev and Stesmans, 2000), and MgO's barriers on GaN are 2.3 eV for holes and 0.1 for electrons, against a measured 1.2 and 2.8 (Supardan and colleagues, 2019)."], "against_photoemission": "This very pair wasn't compared. In the check's SiO₂ on GaN, the barrier for holes is within 0.1 eV of the median of 2 series of measurements (whose values span 1.2 eV). Nitrogen moves the valence edge, and this design may miss by another amount.", "quench_ps": 13.8, "partly_crystallised": false, "strongest_bragg_peak_of_the_cations": 0.192, "barriers_ev": {"electrons": 0.932, "holes": 0.951}, "r2scan_gap_at_one_k_point_ev": 1.413, "largest_force_left_ev_angstrom": 0.111, "structure_from_learned_potential": {"lattice_angstrom": [[9.567, 5.524, 0.0], [-9.567, 5.524, 0.0], [0.0, 0.0, 47.36]], "sites_fractional": [["Ga", 0.996, 0.5068, 0.5879], ["Ga", 0.165, 0.8397, 0.5908], ["Ga", 0.9972, 0.0005, 0.589], ["Ga", 0.1656, 0.3333, 0.5936], ["Ga", 0.3358, 0.6796, 0.592], ["Ga", 0.334, 0.1666, 0.5909], ["Ga", 0.4865, 0.499, 0.5947], ["Ga", 0.6618, 0.8363, 0.5904], ["Ga", 0.4979, 0.0054, 0.5962], ["Ga", 0.6648, 0.3356, 0.5937], ["Ga", 0.8178, 0.6653, 0.5921], ["Ga", 0.8311, 0.168, 0.5937], ["N", 0.1634, 0.6706, 0.5785], ["N", 0.3346, 0.0011, 0.5783], ["N", 0.1652, 0.1677, 0.5774], ["N", 0.3258, 0.5057, 0.5794], ["N", 0.5004, 0.8447, 0.5783], ["N", 0.4992, 0.3386, 0.5802], ["N", 0.6529, 0.6641, 0.5775], ["N", 0.8314, 0.0029, 0.5784], ["N", 0.6665, 0.1705, 0.58], ["N", 0.8281, 0.503, 0.5784], ["N", 0.9902, 0.8292, 0.5785], ["N", 0.9992, 0.3381, 0.5804], ["Ga", 0.1674, 0.6676, 0.537], ["Ga", 0.3351, 0.0004, 0.5376], ["Ga", 0.1671, 0.1673, 0.537], ["Ga", 0.333, 0.5009, 0.5382], ["Ga", 0.5003, 0.8358, 0.5376], ["Ga", 0.5005, 0.3351, 0.5383], ["Ga", 0.6642, 0.6658, 0.5373], ["Ga", 0.8326, 0.0003, 0.5373], ["Ga", 0.6661, 0.1665, 0.5386], ["Ga", 0.8313, 0.5001, 0.5371], ["Ga", 0.9982, 0.832, 0.5373], ["Ga", 0.0002, 0.3327, 0.5379], ["N", 0.0, 0.5, 0.5241], ["N", 0.1667, 0.8333, 0.5241], ["N", 0.0, 0.0, 0.5241], ["N", 0.1667, 0.3333, 0.5241], ["N", 0.3333, 0.6667, 0.5241], ["N", 0.3333, 0.1667, 0.5241], ["N", 0.5, 0.5, 0.5241], ["N", 0.6667, 0.8333, 0.5241], ["N", 0.5, 0.0, 0.5241], ["N", 0.6667, 0.3333, 0.5241], ["N", 0.8333, 0.6667, 0.5241], ["N", 0.8333, 0.1667, 0.5241], ["Ga", 0.0, 0.5, 0.4828], ["Ga", 0.1667, 0.8333, 0.4828], ["Ga", 0.0, 0.0, 0.4828], ["Ga", 0.1667, 0.3333, 0.4828], ["Ga", 0.3333, 0.6667, 0.4828], ["Ga", 0.3333, 0.1667, 0.4828], ["Ga", 0.5, 0.5, 0.4828], ["Ga", 0.6667, 0.8333, 0.4828], ["Ga", 0.5, 0.0, 0.4828], ["Ga", 0.6667, 0.3333, 0.4828], ["Ga", 0.8333, 0.6667, 0.4828], ["Ga", 0.8333, 0.1667, 0.4828], ["N", 0.1667, 0.6667, 0.4692], ["N", 0.3333, 1.0, 0.4692], ["N", 0.1667, 0.1667, 0.4692], ["N", 0.3333, 0.5, 0.4692], ["N", 0.5, 0.8333, 0.4692], ["N", 0.5, 0.3333, 0.4692], ["N", 0.6667, 0.6667, 0.4692], ["N", 0.8333, 1.0, 0.4692], ["N", 0.6667, 0.1667, 0.4692], ["N", 0.8333, 0.5, 0.4692], ["N", 0.0, 0.8333, 0.4692], ["N", 1.0, 0.3333, 0.4692], ["Ga", 0.1667, 0.6667, 0.4279], ["Ga", 0.3333, 1.0, 0.4279], ["Ga", 0.1667, 0.1667, 0.4279], ["Ga", 0.3333, 0.5, 0.4279], ["Ga", 0.5, 0.8333, 0.4279], ["Ga", 0.5, 0.3333, 0.4279], ["Ga", 0.6667, 0.6667, 0.4279], ["Ga", 0.8333, 1.0, 0.4279], ["Ga", 0.6667, 0.1667, 0.4279], ["Ga", 0.8333, 0.5, 0.4279], ["Ga", 0.0, 0.8333, 0.4279], ["Ga", 1.0, 0.3333, 0.4279], ["N", 0.0, 0.5, 0.4144], ["N", 0.1667, 0.8333, 0.4144], ["N", 0.0, 0.0, 0.4144], ["N", 0.1667, 0.3333, 0.4144], ["N", 0.3333, 0.6667, 0.4144], ["N", 0.3333, 0.1667, 0.4144], ["N", 0.5, 0.5, 0.4144], ["N", 0.6667, 0.8333, 0.4144], ["N", 0.5, 0.0, 0.4144], ["N", 0.6667, 0.3333, 0.4144], ["N", 0.8333, 0.6667, 0.4144], ["N", 0.8333, 0.1667, 0.4144], ["Ga", 0.0, 0.5, 0.3731], ["Ga", 0.1667, 0.8333, 0.3731], ["Ga", 0.0, 0.0, 0.3731], ["Ga", 0.1667, 0.3333, 0.3731], ["Ga", 0.3333, 0.6667, 0.3731], ["Ga", 0.3333, 0.1667, 0.3731], ["Ga", 0.5, 0.5, 0.3731], ["Ga", 0.6667, 0.8333, 0.3731], ["Ga", 0.5, 0.0, 0.3731], ["Ga", 0.6667, 0.3333, 0.3731], ["Ga", 0.8333, 0.6667, 0.3731], ["Ga", 0.8333, 0.1667, 0.3731], ["N", 0.1667, 0.6667, 0.3596], ["N", 0.3333, 1.0, 0.3596], ["N", 0.1667, 0.1667, 0.3596], ["N", 0.3333, 0.5, 0.3596], ["N", 0.5, 0.8333, 0.3596], ["N", 0.5, 0.3333, 0.3596], ["N", 0.6667, 0.6667, 0.3596], ["N", 0.8333, 1.0, 0.3596], ["N", 0.6667, 0.1667, 0.3596], ["N", 0.8333, 0.5, 0.3596], ["N", 0.0, 0.8333, 0.3596], ["N", 1.0, 0.3333, 0.3596], ["H", 0.3333, 1.0, 0.338], ["H", 0.1667, 0.1667, 0.338], ["H", 0.3333, 0.5, 0.338], ["H", 0.5, 0.8333, 0.338], ["H", 0.6667, 0.6667, 0.338], ["H", 0.6667, 0.1667, 0.338], ["H", 0.8333, 0.5, 0.338], ["H", 0.0, 0.8333, 0.338], ["H", 1.0, 0.3333, 0.338], ["Ga", 0.0056, 0.5031, 0.0023], ["Ga", 0.1665, 0.8319, 0.0004], ["Ga", 0.0027, 0.9978, 0.0003], ["Ga", 0.1655, 0.3326, 0.0022], ["Ga", 0.3352, 0.6701, 0.0048], ["Ga", 0.3351, 0.173, 0.9958], ["Ga", 0.4972, 0.5054, 0.9967], ["Ga", 0.6771, 0.8402, 0.9996], ["Ga", 0.5024, 0.002, 0.0067], ["Ga", 0.6718, 0.3356, 0.0001], ["Ga", 0.8364, 0.6614, 0.9962], ["Ga", 0.8433, 0.17, 0.9974], ["N", 0.1698, 0.6711, 0.0158], ["N", 0.3355, 0.0048, 0.013], ["N", 0.1698, 0.1674, 0.0135], ["N", 0.335, 0.5011, 0.0149], ["N", 0.5065, 0.8363, 0.0141], ["N", 0.5015, 0.3377, 0.0106], ["N", 0.6691, 0.6665, 0.0107], ["N", 0.8403, 0.0051, 0.0146], ["N", 0.6723, 0.1666, 0.013], ["N", 0.8362, 0.501, 0.0147], ["N", 0.9978, 0.8278, 0.0136], ["N", 0.0006, 0.3347, 0.0148], ["Ga", 0.166, 0.6672, 0.056], ["Ga", 0.3317, 0.001, 0.0549], ["Ga", 0.1669, 0.1661, 0.0545], ["Ga", 0.334, 0.4991, 0.0555], ["Ga", 0.5019, 0.8331, 0.0559], ["Ga", 0.4994, 0.3339, 0.0532], ["Ga", 0.6675, 0.666, 0.0532], ["Ga", 0.835, 0.0015, 0.0548], ["Ga", 0.6702, 0.1687, 0.055], ["Ga", 0.8338, 0.5013, 0.0549], ["Ga", 0.9983, 0.8317, 0.0544], ["Ga", 0.9995, 0.3329, 0.0552], ["N", 0.0, 0.5, 0.0684], ["N", 0.1667, 0.8333, 0.0684], ["N", 0.0, 0.0, 0.0684], ["N", 0.1667, 0.3333, 0.0684], ["N", 0.3333, 0.6667, 0.0684], ["N", 0.3333, 0.1667, 0.0684], ["N", 0.5, 0.5, 0.0684], ["N", 0.6667, 0.8333, 0.0684], ["N", 0.5, 0.0, 0.0684], ["N", 0.6667, 0.3333, 0.0684], ["N", 0.8333, 0.6667, 0.0684], ["N", 0.8333, 0.1667, 0.0684], ["Ga", 0.0, 0.5, 0.1097], ["Ga", 0.1667, 0.8333, 0.1097], ["Ga", 0.0, 0.0, 0.1097], ["Ga", 0.1667, 0.3333, 0.1097], ["Ga", 0.3333, 0.6667, 0.1097], ["Ga", 0.3333, 0.1667, 0.1097], ["Ga", 0.5, 0.5, 0.1097], ["Ga", 0.6667, 0.8333, 0.1097], ["Ga", 0.5, 0.0, 0.1097], ["Ga", 0.6667, 0.3333, 0.1097], ["Ga", 0.8333, 0.6667, 0.1097], ["Ga", 0.8333, 0.1667, 0.1097], ["N", 0.1667, 0.6667, 0.1232], ["N", 0.3333, 1.0, 0.1232], ["N", 0.1667, 0.1667, 0.1232], ["N", 0.3333, 0.5, 0.1232], ["N", 0.5, 0.8333, 0.1232], ["N", 0.5, 0.3333, 0.1232], ["N", 0.6667, 0.6667, 0.1232], ["N", 0.8333, 1.0, 0.1232], ["N", 0.6667, 0.1667, 0.1232], ["N", 0.8333, 0.5, 0.1232], ["N", 0.0, 0.8333, 0.1232], ["N", 1.0, 0.3333, 0.1232], ["Ga", 0.1667, 0.6667, 0.1645], ["Ga", 0.3333, 1.0, 0.1645], ["Ga", 0.1667, 0.1667, 0.1645], ["Ga", 0.3333, 0.5, 0.1645], ["Ga", 0.5, 0.8333, 0.1645], ["Ga", 0.5, 0.3333, 0.1645], ["Ga", 0.6667, 0.6667, 0.1645], ["Ga", 0.8333, 1.0, 0.1645], ["Ga", 0.6667, 0.1667, 0.1645], ["Ga", 0.8333, 0.5, 0.1645], ["Ga", 0.0, 0.8333, 0.1645], ["Ga", 1.0, 0.3333, 0.1645], ["N", 0.0, 0.5, 0.178], ["N", 0.1667, 0.8333, 0.178], ["N", 0.0, 0.0, 0.178], ["N", 0.1667, 0.3333, 0.178], ["N", 0.3333, 0.6667, 0.178], ["N", 0.3333, 0.1667, 0.178], ["N", 0.5, 0.5, 0.178], ["N", 0.6667, 0.8333, 0.178], ["N", 0.5, 0.0, 0.178], ["N", 0.6667, 0.3333, 0.178], ["N", 0.8333, 0.6667, 0.178], ["N", 0.8333, 0.1667, 0.178], ["Ga", 0.0, 0.5, 0.2194], ["Ga", 0.1667, 0.8333, 0.2194], ["Ga", 0.0, 0.0, 0.2194], ["Ga", 0.1667, 0.3333, 0.2194], ["Ga", 0.3333, 0.6667, 0.2194], ["Ga", 0.3333, 0.1667, 0.2194], ["Ga", 0.5, 0.5, 0.2194], ["Ga", 0.6667, 0.8333, 0.2194], ["Ga", 0.5, 0.0, 0.2194], ["Ga", 0.6667, 0.3333, 0.2194], ["Ga", 0.8333, 0.6667, 0.2194], ["Ga", 0.8333, 0.1667, 0.2194], ["N", 0.1667, 0.6667, 0.2329], ["N", 0.3333, 1.0, 0.2329], ["N", 0.1667, 0.1667, 0.2329], ["N", 0.3333, 0.5, 0.2329], ["N", 0.5, 0.8333, 0.2329], ["N", 0.5, 0.3333, 0.2329], ["N", 0.6667, 0.6667, 0.2329], ["N", 0.8333, 1.0, 0.2329], ["N", 0.6667, 0.1667, 0.2329], ["N", 0.8333, 0.5, 0.2329], ["N", 0.0, 0.8333, 0.2329], ["N", 1.0, 0.3333, 0.2329], ["H", 0.3333, 1.0, 0.2544], ["H", 0.1667, 0.1667, 0.2544], ["H", 0.3333, 0.5, 0.2544], ["H", 0.5, 0.8333, 0.2544], ["H", 0.6667, 0.6667, 0.2544], ["H", 0.6667, 0.1667, 0.2544], ["H", 0.8333, 0.5, 0.2544], ["H", 0.0, 0.8333, 0.2544], ["H", 1.0, 0.3333, 0.2544], ["O", 0.0429, 0.0591, 0.8782], ["Si", 0.8199, 0.4748, 0.6514], ["O", 0.8938, 0.4297, 0.7746], ["O", 0.7466, 0.6433, 0.6288], ["O", 0.6978, 0.1136, 0.6752], ["N", 0.1619, 0.8317, 0.9602], ["Ti", 0.048, 0.5676, 0.7954], ["Si", 0.1223, 0.2275, 0.8832], ["Si", 0.6246, 0.6719, 0.6408], ["N", 0.0116, 0.5126, 0.9619], ["Si", 0.1413, 0.6701, 0.7317], ["Si", 0.5627, 0.3364, 0.8844], ["Ti", 0.5366, 0.711, 0.704], ["O", 0.9052, 0.4056, 0.6652], ["O", 0.4667, 0.2407, 0.9096], ["Si", 0.3001, 0.7028, 0.6575], ["Si", 0.3061, 0.5204, 0.951], ["Ti", 0.8366, 0.4059, 0.8814], ["O", 0.6088, 0.7808, 0.7703], ["Ti", 0.7231, 0.4503, 0.7835], ["Si", 0.089, 0.4194, 0.8474], ["Si", 0.8408, 0.1259, 0.6637], ["Si", 0.81, 0.6926, 0.6853], ["O", 0.0333, 0.1783, 0.7852], ["N", 0.4145, 0.703, 0.6804], ["O", 0.3194, 0.6671, 0.9655], ["Si", 0.8922, 0.9403, 0.889], ["O", 0.8461, 0.9786, 0.6696], ["N", 0.1436, 0.3019, 0.85], ["O", 0.9468, 0.8091, 0.772], ["O", 0.3144, 0.3749, 0.7741], ["O", 0.6558, 0.2738, 0.872], ["N", 0.465, 0.5292, 0.6355], ["N", 0.3929, 0.7875, 0.8086], ["O", 0.7846, 0.9177, 0.8639], ["O", 0.7129, 0.3276, 0.7241], ["O", 0.4867, 0.3736, 0.8595], ["Si", 0.5581, 0.8481, 0.7956], ["O", 0.5279, 0.2125, 0.6843], ["Si", 0.8436, 0.4702, 0.9498], ["O", 0.2831, 0.2005, 0.8098], ["O", 0.2958, 0.7941, 0.725], ["O", 0.2858, 0.8904, 0.8557], ["O", 0.1621, 0.7107, 0.6701], ["Si", 0.8618, 0.0034, 0.9497], ["Si", 0.9811, 0.965, 0.6619], ["O", 0.4519, 0.5658, 0.7287], ["Ti", 0.4204, 0.287, 0.7821], ["Si", 0.4495, 0.9223, 0.7153], ["O", 0.7838, 0.5381, 0.6796], ["O", 0.9278, 0.3679, 0.8529], ["O", 0.6006, 0.2528, 0.7782], ["Si", 0.8904, 0.7159, 0.7436], ["O", 0.3462, 0.7645, 0.6265], ["O", 0.8468, 0.9885, 0.7489], ["Ti", 0.8849, 0.3745, 0.7363], ["O", 0.6957, 0.4936, 0.895], ["O", 0.0333, 0.0209, 0.6286], ["O", 0.5241, 0.072, 0.6326], ["O", 0.4475, 0.5195, 0.959], ["N", 0.141, 0.4729, 0.8115], ["Ti", 0.3176, 0.6187, 0.8289], ["Si", 0.984, 0.1484, 0.7517], ["O", 0.1529, 0.7276, 0.9069], ["O", 0.2566, 0.2677, 0.9037], ["O", 0.8935, 0.2263, 0.7448], ["N", 0.1254, 0.2069, 0.7306], ["N", 0.2918, 0.1392, 0.9574], ["Si", 0.9549, 0.7618, 0.8043], ["O", 0.1879, 0.0078, 0.9151], ["N", 0.57, 0.4415, 0.8035], ["O", 0.2101, 0.5257, 0.6515], ["Si", 0.5452, 0.4975, 0.8357], ["Ti", 0.0624, 0.4337, 0.6814], ["O", 0.3889, 0.0323, 0.7905], ["O", 0.8625, 0.1644, 0.631], ["O", 0.7653, 0.5642, 0.7538], ["Si", 0.3078, 0.1739, 0.9218], ["O", 0.3235, 0.1513, 0.6294], ["Si", 0.7525, 0.811, 0.8386], ["N", 0.6206, 0.004, 0.7774], ["Si", 0.5279, 0.0852, 0.77], ["Si", 0.1242, 0.2222, 0.6949], ["O", 0.6656, 0.6924, 0.6756], ["Si", 0.7948, 0.638, 0.8771], ["Ti", 0.1835, 0.2895, 0.8066], ["O", 0.1521, 0.6438, 0.7657], ["O", 0.8256, 0.604, 0.9584], ["Ti", 0.0101, 0.3396, 0.9367], ["N", 0.1066, 0.7647, 0.8126], ["O", 0.8989, 0.8459, 0.823], ["O", 0.1577, 0.8646, 0.6285], ["O", 0.43, 0.9517, 0.6824], ["N", 0.198, 0.3068, 0.6316], ["N", 0.9948, 0.9725, 0.9602], ["N", 0.4477, 0.2972, 0.7373], ["Si", 0.3075, 0.4418, 0.653], ["O", 0.863, 0.5882, 0.8072], ["O", 0.6471, 0.8171, 0.6288], ["Ti", 0.1409, 0.7243, 0.8702], ["O", 0.7128, 0.3318, 0.9632], ["O", 0.4251, 0.539, 0.8305], ["O", 0.0252, 0.7204, 0.7292], ["O", 0.6987, 0.3673, 0.6317], ["N", 0.9839, 0.2407, 0.6842], ["O", 0.7102, 0.891, 0.9629], ["Ti", 0.3362, 0.3785, 0.7309], ["Si", 0.0633, 0.7503, 0.6505], ["N", 0.2748, 0.3801, 0.688], ["N", 0.1338, 0.0987, 0.6747], ["Ti", 0.1672, 0.6752, 0.9438], ["O", 0.815, 0.7482, 0.7176], ["N", 0.1967, 0.5921, 0.86], ["N", 0.4893, 0.0711, 0.7347], ["N", 0.8772, 0.4081, 0.9181], ["O", 0.6401, 0.8333, 0.8221], ["N", 0.9601, 0.8045, 0.6682], ["N", 0.6901, 0.6418, 0.8505], ["O", 0.0257, 0.2691, 0.9025], ["O", 0.8395, 0.9835, 0.916], ["O", 0.174, 0.3732, 0.9637], ["Ti", 0.2984, 0.8898, 0.8172], ["Si", 0.6784, 0.9274, 0.7512], ["O", 0.8773, 0.7857, 0.8931], ["Si", 0.1926, 0.1578, 0.6408], ["N", 0.8972, 0.1733, 0.9584], ["Si", 0.5404, 0.2328, 0.7189], ["Si", 0.5458, 0.0937, 0.6657], ["O", 0.9553, 0.6029, 0.6334], ["O", 0.9233, 0.6082, 0.8682], ["Si", 0.1448, 0.9729, 0.949], ["N", 0.5843, 0.8901, 0.7213], ["N", 0.0608, 0.5059, 0.7177], ["O", 0.2207, 0.5289, 0.9238]]}, "structure_after_r2scan": {"lattice_angstrom": [[9.567, 5.524, 0.0], [-9.567, 5.524, 0.0], [0.0, 0.0, 47.36]], "sites_fractional": [["Ga", 0.9961, 0.506, 0.5891], ["Ga", 0.1653, 0.8374, 0.5908], ["Ga", 0.9965, 0.9976, 0.589], ["Ga", 0.1658, 0.3298, 0.594], ["Ga", 0.3352, 0.6764, 0.592], ["Ga", 0.3344, 0.1642, 0.5909], ["Ga", 0.487, 0.4965, 0.5945], ["Ga", 0.6614, 0.833, 0.5909], ["Ga", 0.4986, 0.003, 0.5959], ["Ga", 0.6655, 0.3333, 0.5936], ["Ga", 0.8181, 0.6625, 0.5918], ["Ga", 0.831, 0.1648, 0.5942], ["N", 0.1637, 0.6686, 0.5785], ["N", 0.3349, 0.9991, 0.5782], ["N", 0.1649, 0.165, 0.5775], ["N", 0.3256, 0.5025, 0.5795], ["N", 0.5004, 0.8417, 0.5784], ["N", 0.4996, 0.3362, 0.5801], ["N", 0.6532, 0.6618, 0.5774], ["N", 0.8308, 0.0, 0.5786], ["N", 0.6672, 0.1682, 0.58], ["N", 0.8284, 0.501, 0.5783], ["N", 0.9907, 0.8272, 0.5785], ["N", 0.999, 0.3363, 0.581], ["Ga", 0.1671, 0.6673, 0.5372], ["Ga", 0.3351, 0.0002, 0.5376], ["Ga", 0.1671, 0.1671, 0.5371], ["Ga", 0.3328, 0.5005, 0.5382], ["Ga", 0.5004, 0.8356, 0.5377], ["Ga", 0.5007, 0.3348, 0.5383], ["Ga", 0.6642, 0.6657, 0.5373], ["Ga", 0.8324, 1.0, 0.5374], ["Ga", 0.6663, 0.1663, 0.5387], ["Ga", 0.8316, 0.5, 0.5372], ["Ga", 0.9983, 0.8318, 0.5373], ["Ga", 0.0001, 0.3328, 0.5383], ["N", 0.0, 0.5, 0.5241], ["N", 0.1667, 0.8333, 0.5241], ["N", 0.0, 0.0, 0.5241], ["N", 0.1667, 0.3333, 0.5241], ["N", 0.3333, 0.6667, 0.5241], ["N", 0.3333, 0.1667, 0.5241], ["N", 0.5, 0.5, 0.5241], ["N", 0.6667, 0.8333, 0.5241], ["N", 0.5, 0.0, 0.5241], ["N", 0.6667, 0.3333, 0.5241], ["N", 0.8333, 0.6667, 0.5241], ["N", 0.8333, 0.1667, 0.5241], ["Ga", 0.0, 0.5, 0.4828], ["Ga", 0.1667, 0.8333, 0.4828], ["Ga", 0.0, 0.0, 0.4828], ["Ga", 0.1667, 0.3333, 0.4828], ["Ga", 0.3333, 0.6667, 0.4828], ["Ga", 0.3333, 0.1667, 0.4828], ["Ga", 0.5, 0.5, 0.4828], ["Ga", 0.6667, 0.8333, 0.4828], ["Ga", 0.5, 0.0, 0.4828], ["Ga", 0.6667, 0.3333, 0.4828], ["Ga", 0.8333, 0.6667, 0.4828], ["Ga", 0.8333, 0.1667, 0.4828], ["N", 0.1667, 0.6667, 0.4692], ["N", 0.3333, 1.0, 0.4692], ["N", 0.1667, 0.1667, 0.4692], ["N", 0.3333, 0.5, 0.4692], ["N", 0.5, 0.8333, 0.4692], ["N", 0.5, 0.3333, 0.4692], ["N", 0.6667, 0.6667, 0.4692], ["N", 0.8333, 1.0, 0.4692], ["N", 0.6667, 0.1667, 0.4692], ["N", 0.8333, 0.5, 0.4692], ["N", 0.0, 0.8333, 0.4692], ["N", 1.0, 0.3333, 0.4692], ["Ga", 0.1667, 0.6667, 0.4279], ["Ga", 0.3333, 1.0, 0.4279], ["Ga", 0.1667, 0.1667, 0.4279], ["Ga", 0.3333, 0.5, 0.4279], ["Ga", 0.5, 0.8333, 0.4279], ["Ga", 0.5, 0.3333, 0.4279], ["Ga", 0.6667, 0.6667, 0.4279], ["Ga", 0.8333, 1.0, 0.4279], ["Ga", 0.6667, 0.1667, 0.4279], ["Ga", 0.8333, 0.5, 0.4279], ["Ga", 0.0, 0.8333, 0.4279], ["Ga", 1.0, 0.3333, 0.4279], ["N", 0.0, 0.5, 0.4144], ["N", 0.1667, 0.8333, 0.4144], ["N", 0.0, 0.0, 0.4144], ["N", 0.1667, 0.3333, 0.4144], ["N", 0.3333, 0.6667, 0.4144], ["N", 0.3333, 0.1667, 0.4144], ["N", 0.5, 0.5, 0.4144], ["N", 0.6667, 0.8333, 0.4144], ["N", 0.5, 0.0, 0.4144], ["N", 0.6667, 0.3333, 0.4144], ["N", 0.8333, 0.6667, 0.4144], ["N", 0.8333, 0.1667, 0.4144], ["Ga", 0.0, 0.5, 0.3731], ["Ga", 0.1667, 0.8333, 0.3731], ["Ga", 0.0, 0.0, 0.3731], ["Ga", 0.1667, 0.3333, 0.3731], ["Ga", 0.3333, 0.6667, 0.3731], ["Ga", 0.3333, 0.1667, 0.3731], ["Ga", 0.5, 0.5, 0.3731], ["Ga", 0.6667, 0.8333, 0.3731], ["Ga", 0.5, 0.0, 0.3731], ["Ga", 0.6667, 0.3333, 0.3731], ["Ga", 0.8333, 0.6667, 0.3731], ["Ga", 0.8333, 0.1667, 0.3731], ["N", 0.1667, 0.6667, 0.3596], ["N", 0.3333, 1.0, 0.3596], ["N", 0.1667, 0.1667, 0.3596], ["N", 0.3333, 0.5, 0.3596], ["N", 0.5, 0.8333, 0.3596], ["N", 0.5, 0.3333, 0.3596], ["N", 0.6667, 0.6667, 0.3596], ["N", 0.8333, 1.0, 0.3596], ["N", 0.6667, 0.1667, 0.3596], ["N", 0.8333, 0.5, 0.3596], ["N", 0.0, 0.8333, 0.3596], ["N", 1.0, 0.3333, 0.3596], ["H", 0.3333, 1.0, 0.338], ["H", 0.1667, 0.1667, 0.338], ["H", 0.3333, 0.5, 0.338], ["H", 0.5, 0.8333, 0.338], ["H", 0.6667, 0.6667, 0.338], ["H", 0.6667, 0.1667, 0.338], ["H", 0.8333, 0.5, 0.338], ["H", 0.0, 0.8333, 0.338], ["H", 1.0, 0.3333, 0.338], ["Ga", 0.006, 0.5015, 0.0021], ["Ga", 0.167, 0.8305, 0.0005], ["Ga", 0.0036, 0.9961, 0.0001], ["Ga", 0.166, 0.3315, 0.0023], ["Ga", 0.3358, 0.6687, 0.0046], ["Ga", 0.3352, 0.171, 0.9962], ["Ga", 0.4978, 0.5039, 0.9968], ["Ga", 0.6778, 0.8394, 0.9995], ["Ga", 0.503, 0.0016, 0.0065], ["Ga", 0.6724, 0.3345, 1.0], ["Ga", 0.8369, 0.6598, 0.9961], ["Ga", 0.8446, 0.1683, 0.9972], ["N", 0.1704, 0.6696, 0.0157], ["N", 0.3358, 0.0036, 0.0132], ["N", 0.1701, 0.1663, 0.0135], ["N", 0.3358, 0.5003, 0.0148], ["N", 0.5071, 0.8355, 0.0138], ["N", 0.5024, 0.3367, 0.0107], ["N", 0.6699, 0.6655, 0.0106], ["N", 0.8414, 0.0039, 0.0145], ["N", 0.6736, 0.166, 0.0128], ["N", 0.8368, 0.5, 0.0145], ["N", 0.9983, 0.8265, 0.0135], ["N", 0.0011, 0.3332, 0.0147], ["Ga", 0.1659, 0.667, 0.0559], ["Ga", 0.3318, 0.0009, 0.0549], ["Ga", 0.1668, 0.166, 0.0545], ["Ga", 0.334, 0.4989, 0.0554], ["Ga", 0.502, 0.8331, 0.0557], ["Ga", 0.4995, 0.3339, 0.0533], ["Ga", 0.6677, 0.6658, 0.0531], ["Ga", 0.8352, 0.0014, 0.0547], ["Ga", 0.6703, 0.1687, 0.0549], ["Ga", 0.834, 0.5013, 0.0548], ["Ga", 0.9982, 0.8315, 0.0543], ["Ga", 0.9995, 0.3328, 0.0552], ["N", 0.0, 0.5, 0.0684], ["N", 0.1667, 0.8333, 0.0684], ["N", 0.0, 0.0, 0.0684], ["N", 0.1667, 0.3333, 0.0684], ["N", 0.3333, 0.6667, 0.0684], ["N", 0.3333, 0.1667, 0.0684], ["N", 0.5, 0.5, 0.0684], ["N", 0.6667, 0.8333, 0.0684], ["N", 0.5, 0.0, 0.0684], ["N", 0.6667, 0.3333, 0.0684], ["N", 0.8333, 0.6667, 0.0684], ["N", 0.8333, 0.1667, 0.0684], ["Ga", 0.0, 0.5, 0.1097], ["Ga", 0.1667, 0.8333, 0.1097], ["Ga", 0.0, 0.0, 0.1097], ["Ga", 0.1667, 0.3333, 0.1097], ["Ga", 0.3333, 0.6667, 0.1097], ["Ga", 0.3333, 0.1667, 0.1097], ["Ga", 0.5, 0.5, 0.1097], ["Ga", 0.6667, 0.8333, 0.1097], ["Ga", 0.5, 0.0, 0.1097], ["Ga", 0.6667, 0.3333, 0.1097], ["Ga", 0.8333, 0.6667, 0.1097], ["Ga", 0.8333, 0.1667, 0.1097], ["N", 0.1667, 0.6667, 0.1232], ["N", 0.3333, 1.0, 0.1232], ["N", 0.1667, 0.1667, 0.1232], ["N", 0.3333, 0.5, 0.1232], ["N", 0.5, 0.8333, 0.1232], ["N", 0.5, 0.3333, 0.1232], ["N", 0.6667, 0.6667, 0.1232], ["N", 0.8333, 1.0, 0.1232], ["N", 0.6667, 0.1667, 0.1232], ["N", 0.8333, 0.5, 0.1232], ["N", 0.0, 0.8333, 0.1232], ["N", 1.0, 0.3333, 0.1232], ["Ga", 0.1667, 0.6667, 0.1645], ["Ga", 0.3333, 1.0, 0.1645], ["Ga", 0.1667, 0.1667, 0.1645], ["Ga", 0.3333, 0.5, 0.1645], ["Ga", 0.5, 0.8333, 0.1645], ["Ga", 0.5, 0.3333, 0.1645], ["Ga", 0.6667, 0.6667, 0.1645], ["Ga", 0.8333, 1.0, 0.1645], ["Ga", 0.6667, 0.1667, 0.1645], ["Ga", 0.8333, 0.5, 0.1645], ["Ga", 0.0, 0.8333, 0.1645], ["Ga", 1.0, 0.3333, 0.1645], ["N", 0.0, 0.5, 0.178], ["N", 0.1667, 0.8333, 0.178], ["N", 0.0, 0.0, 0.178], ["N", 0.1667, 0.3333, 0.178], ["N", 0.3333, 0.6667, 0.178], ["N", 0.3333, 0.1667, 0.178], ["N", 0.5, 0.5, 0.178], ["N", 0.6667, 0.8333, 0.178], ["N", 0.5, 0.0, 0.178], ["N", 0.6667, 0.3333, 0.178], ["N", 0.8333, 0.6667, 0.178], ["N", 0.8333, 0.1667, 0.178], ["Ga", 0.0, 0.5, 0.2194], ["Ga", 0.1667, 0.8333, 0.2194], ["Ga", 0.0, 0.0, 0.2194], ["Ga", 0.1667, 0.3333, 0.2194], ["Ga", 0.3333, 0.6667, 0.2194], ["Ga", 0.3333, 0.1667, 0.2194], ["Ga", 0.5, 0.5, 0.2194], ["Ga", 0.6667, 0.8333, 0.2194], ["Ga", 0.5, 0.0, 0.2194], ["Ga", 0.6667, 0.3333, 0.2194], ["Ga", 0.8333, 0.6667, 0.2194], ["Ga", 0.8333, 0.1667, 0.2194], ["N", 0.1667, 0.6667, 0.2329], ["N", 0.3333, 1.0, 0.2329], ["N", 0.1667, 0.1667, 0.2329], ["N", 0.3333, 0.5, 0.2329], ["N", 0.5, 0.8333, 0.2329], ["N", 0.5, 0.3333, 0.2329], ["N", 0.6667, 0.6667, 0.2329], ["N", 0.8333, 1.0, 0.2329], ["N", 0.6667, 0.1667, 0.2329], ["N", 0.8333, 0.5, 0.2329], ["N", 0.0, 0.8333, 0.2329], ["N", 1.0, 0.3333, 0.2329], ["H", 0.3333, 1.0, 0.2544], ["H", 0.1667, 0.1667, 0.2544], ["H", 0.3333, 0.5, 0.2544], ["H", 0.5, 0.8333, 0.2544], ["H", 0.6667, 0.6667, 0.2544], ["H", 0.6667, 0.1667, 0.2544], ["H", 0.8333, 0.5, 0.2544], ["H", 0.0, 0.8333, 0.2544], ["H", 1.0, 0.3333, 0.2544], ["O", 0.0462, 0.0525, 0.8788], ["Si", 0.8248, 0.4631, 0.6515], ["O", 0.8976, 0.4174, 0.7749], ["O", 0.7486, 0.637, 0.6284], ["O", 0.6987, 0.1014, 0.6753], ["N", 0.1648, 0.8284, 0.9604], ["Ti", 0.0526, 0.5565, 0.7953], ["Si", 0.126, 0.2211, 0.8836], ["Si", 0.6263, 0.664, 0.6408], ["N", 0.0139, 0.5085, 0.9618], ["Si", 0.1444, 0.6562, 0.7316], ["Si", 0.568, 0.3307, 0.885], ["Ti", 0.5386, 0.697, 0.704], ["O", 0.9086, 0.3932, 0.6654], ["O", 0.4721, 0.2371, 0.9104], ["Si", 0.3019, 0.6931, 0.6579], ["Si", 0.3066, 0.5159, 0.9508], ["Ti", 0.8419, 0.3968, 0.8813], ["O", 0.6109, 0.7664, 0.7701], ["Ti", 0.7289, 0.438, 0.7834], ["Si", 0.0928, 0.4089, 0.8473], ["Si", 0.8422, 0.1142, 0.664], ["Si", 0.8123, 0.6815, 0.6849], ["O", 0.0388, 0.1632, 0.7857], ["N", 0.4153, 0.6898, 0.6808], ["O", 0.319, 0.6625, 0.9654], ["Si", 0.8947, 0.9328, 0.889], ["O", 0.8478, 0.9665, 0.6696], ["N", 0.1505, 0.2947, 0.8505], ["O", 0.9481, 0.7966, 0.7714], ["O", 0.3178, 0.3615, 0.7742], ["O", 0.6602, 0.2668, 0.8726], ["N", 0.4665, 0.5213, 0.6355], ["N", 0.3949, 0.7744, 0.8083], ["O", 0.7899, 0.9091, 0.8634], ["O", 0.7172, 0.3152, 0.724], ["O", 0.4914, 0.3656, 0.86], ["Si", 0.5612, 0.8344, 0.7953], ["O", 0.5297, 0.2006, 0.6844], ["Si", 0.8469, 0.4684, 0.9496], ["O", 0.2904, 0.1919, 0.8105], ["O", 0.2991, 0.7806, 0.7249], ["O", 0.2865, 0.8792, 0.855], ["O", 0.1657, 0.7031, 0.6705], ["Si", 0.8638, 0.0002, 0.9494], ["Si", 0.9833, 0.9544, 0.6618], ["O", 0.4562, 0.55, 0.7286], ["Ti", 0.4264, 0.2739, 0.7828], ["Si", 0.4528, 0.9091, 0.7153], ["O", 0.7866, 0.5272, 0.6793], ["O", 0.9318, 0.3581, 0.8528], ["O", 0.6054, 0.2408, 0.7779], ["Si", 0.893, 0.7017, 0.7432], ["O", 0.3481, 0.7546, 0.627], ["O", 0.8501, 0.9744, 0.7491], ["Ti", 0.8891, 0.361, 0.7367], ["O", 0.7018, 0.4875, 0.8953], ["O", 0.0347, 0.0117, 0.6285], ["O", 0.5249, 0.0627, 0.6327], ["O", 0.4478, 0.5151, 0.9589], ["N", 0.1466, 0.4617, 0.8115], ["Ti", 0.3218, 0.6075, 0.8291], ["Si", 0.9877, 0.1335, 0.7522], ["O", 0.1557, 0.7209, 0.907], ["O", 0.2602, 0.2624, 0.9042], ["O", 0.9, 0.2144, 0.7459], ["N", 0.1285, 0.1927, 0.7309], ["N", 0.2942, 0.1357, 0.9578], ["Si", 0.9595, 0.7513, 0.8036], ["O", 0.1953, 0.0038, 0.9153], ["N", 0.575, 0.4272, 0.804], ["O", 0.2116, 0.5167, 0.6515], ["Si", 0.5503, 0.487, 0.8357], ["Ti", 0.0665, 0.4197, 0.6813], ["O", 0.393, 0.0219, 0.7903], ["O", 0.8628, 0.1527, 0.6312], ["O", 0.7678, 0.5501, 0.7535], ["Si", 0.3127, 0.1701, 0.9223], ["O", 0.3249, 0.1452, 0.6292], ["Si", 0.7585, 0.8012, 0.8382], ["N", 0.623, 0.9901, 0.7772], ["Si", 0.5319, 0.073, 0.7698], ["Si", 0.1246, 0.2094, 0.6953], ["O", 0.6676, 0.6815, 0.6755], ["Si", 0.8009, 0.6307, 0.877], ["Ti", 0.1887, 0.2783, 0.8067], ["O", 0.1561, 0.6279, 0.7654], ["O", 0.8313, 0.604, 0.9581], ["Ti", 0.0111, 0.3352, 0.9365], ["N", 0.1125, 0.7549, 0.811], ["O", 0.9055, 0.8361, 0.8228], ["O", 0.1604, 0.8556, 0.6286], ["O", 0.4325, 0.939, 0.6823], ["N", 0.198, 0.2988, 0.6319], ["N", 0.9978, 0.97, 0.9599], ["N", 0.453, 0.2851, 0.7378], ["Si", 0.3095, 0.4333, 0.6534], ["O", 0.8683, 0.5783, 0.8068], ["O", 0.6476, 0.8094, 0.6291], ["Ti", 0.1455, 0.7147, 0.8701], ["O", 0.7139, 0.3319, 0.963], ["O", 0.4303, 0.5283, 0.8301], ["O", 0.028, 0.7059, 0.7291], ["O", 0.7035, 0.3587, 0.6315], ["N", 0.9828, 0.2259, 0.685], ["O", 0.713, 0.8869, 0.9627], ["Ti", 0.3397, 0.3651, 0.7319], ["Si", 0.0671, 0.741, 0.6506], ["N", 0.2711, 0.3693, 0.6882], ["N", 0.1354, 0.0883, 0.6746], ["Ti", 0.1688, 0.673, 0.9437], ["O", 0.8177, 0.7352, 0.7174], ["N", 0.1984, 0.5828, 0.8597], ["N", 0.4933, 0.0584, 0.7346], ["N", 0.8831, 0.4056, 0.9183], ["O", 0.6442, 0.8205, 0.8217], ["N", 0.9626, 0.794, 0.6681], ["N", 0.6957, 0.6321, 0.8502], ["O", 0.0293, 0.2644, 0.9025], ["O", 0.8411, 0.9775, 0.9157], ["O", 0.1741, 0.3701, 0.9639], ["Ti", 0.3023, 0.8785, 0.8167], ["Si", 0.6815, 0.9138, 0.7512], ["O", 0.8815, 0.7785, 0.8931], ["Si", 0.1933, 0.1495, 0.6409], ["N", 0.8973, 0.1693, 0.9581], ["Si", 0.5453, 0.2201, 0.7189], ["Si", 0.5473, 0.0819, 0.6657], ["O", 0.9597, 0.5924, 0.6335], ["O", 0.9288, 0.5998, 0.8682], ["Si", 0.148, 0.9696, 0.949], ["N", 0.5868, 0.8756, 0.7212], ["N", 0.0628, 0.4914, 0.7176], ["O", 0.2231, 0.5239, 0.9235]]}, "definitions": "The barrier for holes is the channel's valence edge less the insulator's, and that for electrons is the insulator's conduction edge less the channel's. By our own rule, the glass's valence edge passes over one filled level for every 20 anions, which in oxides usually puts it 0.2 to 0.7 eV under the highest, and with nitrogen can put it further. Its conduction edge passes over up to as many empty levels that are spread over fewer than ten atoms.", "run_times": ["r²SCAN and HSE06 on the channel's crystal (4 atoms): 11 s on 16 vCPUs (Intel Xeon).", "melt, quench and vibrations of the glass with PET-MAD, 6 runs (118 atoms): 959 to 1,704 s each on 4 vCPUs (Intel Xeon).", "r²SCAN relaxation of the glass in the DFT code, 6 runs (118 atoms): 251 to 644 s each on 16 vCPUs (Intel Xeon).", "levels of the glass in the DFT code, once with HSE06 and twice with dielectric-dependent PBE0, 6 runs (118 atoms): 392 to 620 s each on 16 vCPUs (Intel Xeon).", "melt and quench of the insulator on the channel with PET-MAD, 10 runs (302 atoms): 765 to 1,683 s each on 16 vCPUs (AMD EPYC, Intel Xeon).", "r²SCAN relaxation of the stack in the DFT code, 10 runs (392 atoms): 387 to 962 s each on 16 vCPUs (Intel Xeon)."]}